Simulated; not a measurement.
{"formula": "Li2Ni3TeO8", "space_group": "C2/m", "property": "band gap", "method": {"name": "HSE06, without phonons or spin–orbit coupling, but for the values that name the coupling", "program": "dft", "known_error": "In our tests on 44 magnetic insulators of 3d metals, HSE06 missed the measured gap, mostly an edge of absorption, by 0.7 eV on average, and was usually too wide."}, "notes": ["Whether the gap is direct is judged in the zone of the magnetic cell, which is twice as large as the crystal's primitive cell and folds its bands.", "HSE06 can hold up moments and open a false gap in a compound that is really a metal, as many with one d electron or a mixed valence are.", "That is with the moments along c, and is only an estimate, since a magnet's band edges may be other states in the two methods.", "The remaining notes are on the crystal's structure and ground state.", "r²SCAN+U can choose the wrong magnetic order, or give one to a crystal that really has none."], "values": {"band_gap_eV": 1.79, "gap_type": "indirect", "least_direct_gap_eV": 2.07, "band_gap_with_spin_orbit_eV": 1.79, "sizes_of_the_largest_moments_within_atomic_spheres_μB": {"Ni": 1.69, "O": 0.13}}, "structure": {"cell": {"a": 10.145, "b": 5.816, "c": 6.013, "beta": 125.47}, "sites": [["Li", "4i", 0.3717, 0, 0.5952], ["Ni", "2a", 0, 0, 0], ["Ni", "4e", 0.25, 0.25, 0], ["Te", "2c", 0, 0, 0.5], ["O", "4i", 0.2327, 0, 0.7295], ["O", "4i", 0.241, 0, 0.1863], ["O", "8j", 0.0135, 0.2296, 0.7474]], "relaxed_in": "r²SCAN+U (U = 2.4 eV on Ni)", "starting_structure": "a calculated one from the Materials Project"}, "ground_state": {"method": "r²SCAN+U", "program": "dft", "energy_above_hull_meV_per_atom": 2, "band_gap_eV": 0.4, "band_gap_with_spin_orbit_eV": 0.4, "magnetic_order": "antiferromagnetic"}, "notes_on_the_results": {"notes": ["Spin–orbit coupling doesn't change the gap in r²SCAN+U on this structure, and so is taken not to change HSE06's."]}, "run_times": {"this_property": ["HSE06 single point with band energies (28 atoms, 24 k-points, bands at 4 k-points, spin-polarised): 65 s on 16 vCPUs (AMD EPYC)."]}}